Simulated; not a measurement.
{"formula": "Rb2MoCl6", "space_group": "R-3m", "property": "magnetocrystalline anisotropy and orbital moments", "method": {"name": "r²SCAN with spin–orbit coupling, by second variation with a local stand-in for r²SCAN's exchange–correlation kernel in the spins' response", "program": "dft", "known_error": "On insulators with first-row d³ or high-spin d⁵ ions in our tests, it missed the measured anisotropy by up to 0.35 meV per magnetic atom."}, "notes": ["These values belong to the calculated collinear order, which may well not be the real one, and another order would have others.", "The finest k-mesh has 648 points, with 260 empty bands and a smearing of 0.1 eV.", "The remaining notes are on the crystal's structure and ground state.", "r²SCAN+U+rVV10 can choose the wrong magnetic order, or give one to a crystal that really has none.", "With a U, an order of the d orbitals can distort a crystal far more than it really does."], "caution": "Some of these results are doubtful; see the notes after them.", "values": {"anisotropy_constant_MJ_per_m3": null}, "structure": {"cell": {"a": 7.001, "c": 17.233}, "sites": [["Rb", "6c", 0, 0, 0.2499], ["Mo", "3a", 0, 0, 0], ["Cl", "18h", 0.161, 0.839, 0.0807]], "relaxed_in": "r²SCAN+U+rVV10 (U = 2.7 eV on Mo)", "starting_structure": "a calculated one, made by putting other elements into a structure from the Materials Project or the Crystallography Open Database and relaxing it with the learned potential PET-OMat"}, "ground_state": {"method": "r²SCAN+U+rVV10", "program": "dft", "energy_above_hull_meV_per_atom": 0, "magnetic_order": "antiferromagnetic", "kind_of_order_is_decided_in_this_method": false}, "notes_on_the_results": {"notes": ["None of the figures below is given as a value, since r²SCAN loses the gap that the crystal has in its ground state.", "Spin–orbit coupling is added to the collinear state by second variation. In r²SCAN the spin moments within atomic spheres are Mo ±1.41 μB. This calculation leaves out the U, so its moments and gap differ from the ground state's.", "The easiest direction comes out as [1 0.50 0.21]. Spins along [1 0.50 −0.59] cost 0.367 meV per magnetic atom more, and along b, the hardest, 0.650. The barrier between the first two is K = 0.241 MJ/m³, to within about 0.089 from the k-points and their smearing.", "Orbital moments within atomic spheres, in second variation, with the spins along [1 0.50 0.21] and then along [1 0.50 −0.59], and positive where parallel to the atom's spin: Mo −0.204 and −0.196 μB.", "In the calculated order, spins are opposed in 2/3 of the Mo–Mo pairs at 7.00 Å and in 1/3 at 7.02 Å. The real crystal's pattern can be another.", "The remaining notes are on the crystal's structure and ground state.", "The crystal's structure is within 0.1 Å of space group Fm-3m.", "The crystal's relaxation began in space group Fm-3m with 9 atoms in the primitive cell, and didn't keep that symmetry.", "The magnetic order is undecided, since the lowest states are too close to rank with confidence. The spins lie 7.0 Å or more apart and hardly couple, so they would be paramagnetic at all but the lowest temperatures.", "The gap depends on the order: in r²SCAN+U+rVV10 and on the same k-points, another state, with a net moment of 2.0 μB per formula unit, has a gap that is 0.24 eV narrower.", "The gap in r²SCAN+U+rVV10 may be too narrow, but a U on Mo or W can also open a gap in a crystal that is really a metal."]}, "run_times": {"this_property": ["r²SCAN single point with force-theorem magnetic anisotropy, 3 runs (18 atoms, spin-polarised): from 32 s (24 k-points) to 8.9 min (81 k-points, 648-point k-mesh for the non-self-consistent bands) on 16 vCPUs, summing to 11 min.", "pymatgen, Ewald sums of magnetic dipoles: 1 s on 4 vCPUs (AMD EPYC).", "Together these used 3.0 vCPU-hours."]}}